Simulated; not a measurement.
{"material": "amorphous Sn₀.₆Hf₀.₄O₂ on 4H-SiC", "family": "amorphous insulators on GaN and silicon carbide", "design": {"channel": "4H-SiC", "host": "Sn", "guest": "Hf", "share": 0.4, "nitrogen": 0}, "what": "one periodic stack of amorphous Sn₀.₆Hf₀.₄O₂ and 4H-SiC(0001), with two interfaces", "formula": "Hf13Sn20C120H24O78Si120", "method": "Quenched from the melt with the learned potential PET-MAD, and partly relaxed in r²SCAN with the channel's inner planes held. The barriers use this stack's line-up, HSE06 edges for the channel, and dielectric-dependent PBE0 edges for the vibrating glass. The channel is two mirrored halves, whose backs are capped with hydrogen and face each other across a gap.", "check_against_measurements": {"summary": "Barriers for holes were compared with 18 photoemission values from three groups, mostly of simple oxides on GaN. A change of insulator within one group's values was 0.63 eV off, against 1.03 eV for predicting no change, but among the metal oxides alone it was hardly better than predicting no change. Barriers for electrons failed the same check (1.6 eV off, no better than no change), and oxynitrides, the interface's own dipole and the other properties are unchecked.", "properties": {"barrier for holes": {"bar": "missed, with an error in a change of 0.63 eV, where 0.5 was allowed and predicting no change gives 1.03", "least_change_taken_as_resolved": "0.65 eV"}}, "failed": {"barrier for electrons": "an error in a change of 1.63 eV, against a bar of 0.50 and 1.60 for predicting no change"}}, "known_limit": "Against 12 measured cases on GaN and SiC, ten of this method's conduction edges were within about 0.8 eV, as often high as low. MgO's was about 3 eV too low, and that of an oxide of Al and Ti 1.5 eV too high. So a change in the barrier for electrons between insulators was no better than predicting none.", "caveats": ["By our own rule, a cell is partly crystallised if its cations' strongest Bragg peak is over half a perfect crystal's. Glassy ones have 0.15 to 0.4 of it, and some lie between.", "The hybrid's gaps of these glasses can miss those of real films by about 2 eV either way. Silica's is 9.9 eV against a measured 8.9 (Afanas'ev and Stesmans, 2000), and MgO's barriers on GaN are 2.3 eV for holes and 0.1 for electrons, against a measured 1.2 and 2.8 (Supardan and colleagues, 2019)."], "quench_ps": 13.8, "partly_crystallised": false, "strongest_bragg_peak_of_the_cations": 0.365, "barriers_ev": {"electrons": -1.303, "holes": 2.321}, "r2scan_gap_at_one_k_point_ev": 0.104, "largest_force_left_ev_angstrom": 0.587, "structure_from_learned_potential": {"lattice_angstrom": [[9.228, 5.328, 0.0], [-9.228, 5.328, 0.0], [0.0, 0.0, 45.631]], "sites_fractional": [["Si", 0.004, 0.5003, 0.6016], ["Si", 0.1655, 0.8319, 0.601], ["Si", 0.0023, 0.9995, 0.6016], ["Si", 0.1645, 0.3307, 0.6014], ["Si", 0.3335, 0.6689, 0.601], ["Si", 0.3324, 0.1677, 0.6004], ["Si", 0.5022, 0.5006, 0.6001], ["Si", 0.6652, 0.8332, 0.6004], ["Si", 0.5035, 0.0018, 0.6011], ["Si", 0.6639, 0.3321, 0.6015], ["Si", 0.8349, 0.6704, 0.6006], ["Si", 0.8351, 0.1703, 0.6012], ["C", 0.167, 0.6668, 0.5866], ["C", 0.3343, 0.9995, 0.5875], ["C", 0.1658, 0.1662, 0.5864], ["C", 0.3334, 0.5004, 0.5876], ["C", 0.5002, 0.8343, 0.5865], ["C", 0.5006, 0.3339, 0.586], ["C", 0.6679, 0.6684, 0.5862], ["C", 0.8338, 0.001, 0.5878], ["C", 0.6676, 0.1681, 0.5867], ["C", 0.8342, 0.5004, 0.5884], ["C", 0.0011, 0.8336, 0.5862], ["C", 0.0004, 0.3342, 0.5864], ["Si", 0.1665, 0.6665, 0.5456], ["Si", 0.3334, 0.9997, 0.546], ["Si", 0.1662, 0.1665, 0.5457], ["Si", 0.333, 0.4999, 0.546], ["Si", 0.4999, 0.8335, 0.5455], ["Si", 0.5001, 0.3334, 0.5454], ["Si", 0.667, 0.6671, 0.5454], ["Si", 0.8336, 0.0004, 0.5461], ["Si", 0.6668, 0.167, 0.5457], ["Si", 0.8335, 0.4999, 0.5463], ["Si", 0.0003, 0.8335, 0.5455], ["Si", 0.0, 0.3335, 0.5457], ["C", 0.1667, 0.5, 0.5317], ["C", 0.3333, 0.8333, 0.5317], ["C", 0.1667, 1.0, 0.5317], ["C", 0.3333, 0.3333, 0.5317], ["C", 0.5, 0.6667, 0.5317], ["C", 0.5, 0.1667, 0.5317], ["C", 0.6667, 0.5, 0.5317], ["C", 0.8333, 0.8333, 0.5317], ["C", 0.6667, 1.0, 0.5317], ["C", 0.8333, 0.3333, 0.5317], ["C", 0.0, 0.6667, 0.5317], ["C", 0.0, 0.1667, 0.5317], ["Si", 0.1667, 0.5, 0.4902], ["Si", 0.3333, 0.8333, 0.4902], ["Si", 0.1667, 1.0, 0.4902], ["Si", 0.3333, 0.3333, 0.4902], ["Si", 0.5, 0.6667, 0.4902], ["Si", 0.5, 0.1667, 0.4902], ["Si", 0.6667, 0.5, 0.4902], ["Si", 0.8333, 0.8333, 0.4902], ["Si", 0.6667, 1.0, 0.4902], ["Si", 0.8333, 0.3333, 0.4902], ["Si", 0.0, 0.6667, 0.4902], ["Si", 0.0, 0.1667, 0.4902], ["C", 0.1667, 0.6667, 0.4764], ["C", 0.3333, 0.0, 0.4764], ["C", 0.1667, 0.1667, 0.4764], ["C", 0.3333, 0.5, 0.4764], ["C", 0.5, 0.8333, 0.4764], ["C", 0.5, 0.3333, 0.4764], ["C", 0.6667, 0.6667, 0.4764], ["C", 0.8333, 0.0, 0.4764], ["C", 0.6667, 0.1667, 0.4764], ["C", 0.8333, 0.5, 0.4764], ["C", 0.0, 0.8333, 0.4764], ["C", 0.0, 0.3333, 0.4764], ["Si", 0.1667, 0.6667, 0.435], ["Si", 0.3333, 0.0, 0.435], ["Si", 0.1667, 0.1667, 0.435], ["Si", 0.3333, 0.5, 0.435], ["Si", 0.5, 0.8333, 0.435], ["Si", 0.5, 0.3333, 0.435], ["Si", 0.6667, 0.6667, 0.435], ["Si", 0.8333, 0.0, 0.435], ["Si", 0.6667, 0.1667, 0.435], ["Si", 0.8333, 0.5, 0.435], ["Si", 0.0, 0.8333, 0.435], ["Si", 0.0, 0.3333, 0.435], ["C", 1.0, 0.5, 0.4214], ["C", 0.1667, 0.8333, 0.4214], ["C", 0.0, 0.0, 0.4214], ["C", 0.1667, 0.3333, 0.4214], ["C", 0.3333, 0.6667, 0.4214], ["C", 0.3333, 0.1667, 0.4214], ["C", 0.5, 0.5, 0.4214], ["C", 0.6667, 0.8333, 0.4214], ["C", 0.5, 1.0, 0.4214], ["C", 0.6667, 0.3333, 0.4214], ["C", 0.8333, 0.6667, 0.4214], ["C", 0.8333, 0.1667, 0.4214], ["Si", 1.0, 0.5, 0.3798], ["Si", 0.1667, 0.8333, 0.3798], ["Si", 0.0, 0.0, 0.3798], ["Si", 0.1667, 0.3333, 0.3798], ["Si", 0.3333, 0.6667, 0.3798], ["Si", 0.3333, 0.1667, 0.3798], ["Si", 0.5, 0.5, 0.3798], ["Si", 0.6667, 0.8333, 0.3798], ["Si", 0.5, 1.0, 0.3798], ["Si", 0.6667, 0.3333, 0.3798], ["Si", 0.8333, 0.6667, 0.3798], ["Si", 0.8333, 0.1667, 0.3798], ["C", 0.1667, 0.6667, 0.366], ["C", 0.3333, 0.0, 0.366], ["C", 0.1667, 0.1667, 0.366], ["C", 0.3333, 0.5, 0.366], ["C", 0.5, 0.8333, 0.366], ["C", 0.5, 0.3333, 0.366], ["C", 0.6667, 0.6667, 0.366], ["C", 0.8333, 0.0, 0.366], ["C", 0.6667, 0.1667, 0.366], ["C", 0.8333, 0.5, 0.366], ["C", 0.0, 0.8333, 0.366], ["C", 0.0, 0.3333, 0.366], ["H", 0.1667, 0.6667, 0.3426], ["H", 0.3333, 0.0, 0.3426], ["H", 0.1667, 0.1667, 0.3426], ["H", 0.3333, 0.5, 0.3426], ["H", 0.5, 0.8333, 0.3426], ["H", 0.5, 0.3333, 0.3426], ["H", 0.6667, 0.6667, 0.3426], ["H", 0.8333, 0.0, 0.3426], ["H", 0.6667, 0.1667, 0.3426], ["H", 0.8333, 0.5, 0.3426], ["H", 0.0, 0.8333, 0.3426], ["H", 0.0, 0.3333, 0.3426], ["Si", 0.9965, 0.4961, 0.0001], ["Si", 0.1653, 0.8326, 0.0001], ["Si", 0.9985, 0.001, 0.0002], ["Si", 0.1615, 0.3307, 0.9991], ["Si", 0.3317, 0.6699, 0.9978], ["Si", 0.3296, 0.1637, 0.0007], ["Si", 0.4954, 0.4964, 0.9988], ["Si", 0.6669, 0.832, 0.9976], ["Si", 0.4975, 0.0008, 0.0006], ["Si", 0.6619, 0.331, 0.0007], ["Si", 0.8321, 0.6641, 0.9995], ["Si", 0.8269, 0.1655, 0.0023], ["C", 0.1639, 0.6652, 0.0132], ["C", 0.3302, 0.9982, 0.0144], ["C", 0.165, 0.1668, 0.0141], ["C", 0.3297, 0.5004, 0.0122], ["C", 0.5004, 0.8333, 0.0127], ["C", 0.496, 0.3311, 0.014], ["C", 0.6642, 0.6647, 0.0125], ["C", 0.8307, 0.9984, 0.0135], ["C", 0.6621, 0.1662, 0.0152], ["C", 0.8307, 0.4975, 0.014], ["C", 0.9983, 0.833, 0.0135], ["C", 0.9974, 0.3314, 0.0144], ["Si", 0.1664, 0.6665, 0.0547], ["Si", 0.3327, 0.9997, 0.0553], ["Si", 0.1665, 0.1669, 0.0551], ["Si", 0.3327, 0.5003, 0.0542], ["Si", 0.5003, 0.8329, 0.0544], ["Si", 0.4993, 0.3331, 0.0551], ["Si", 0.666, 0.6664, 0.0543], ["Si", 0.8326, 0.999, 0.055], ["Si", 0.6657, 0.1667, 0.0558], ["Si", 0.8329, 0.4997, 0.0551], ["Si", 0.9998, 0.8332, 0.0549], ["Si", 0.0, 0.3333, 0.0553], ["C", 0.1667, 0.5, 0.0689], ["C", 0.3333, 0.8333, 0.0689], ["C", 0.1667, 1.0, 0.0689], ["C", 0.3333, 0.3333, 0.0689], ["C", 0.5, 0.6667, 0.0689], ["C", 0.5, 0.1667, 0.0689], ["C", 0.6667, 0.5, 0.0689], ["C", 0.8333, 0.8333, 0.0689], ["C", 0.6667, 1.0, 0.0689], ["C", 0.8333, 0.3333, 0.0689], ["C", 0.0, 0.6667, 0.0689], ["C", 0.0, 0.1667, 0.0689], ["Si", 0.1667, 0.5, 0.1104], ["Si", 0.3333, 0.8333, 0.1104], ["Si", 0.1667, 1.0, 0.1104], ["Si", 0.3333, 0.3333, 0.1104], ["Si", 0.5, 0.6667, 0.1104], ["Si", 0.5, 0.1667, 0.1104], ["Si", 0.6667, 0.5, 0.1104], ["Si", 0.8333, 0.8333, 0.1104], ["Si", 0.6667, 1.0, 0.1104], ["Si", 0.8333, 0.3333, 0.1104], ["Si", 0.0, 0.6667, 0.1104], ["Si", 0.0, 0.1667, 0.1104], ["C", 0.1667, 0.6667, 0.1242], ["C", 0.3333, 0.0, 0.1242], ["C", 0.1667, 0.1667, 0.1242], ["C", 0.3333, 0.5, 0.1242], ["C", 0.5, 0.8333, 0.1242], ["C", 0.5, 0.3333, 0.1242], ["C", 0.6667, 0.6667, 0.1242], ["C", 0.8333, 0.0, 0.1242], ["C", 0.6667, 0.1667, 0.1242], ["C", 0.8333, 0.5, 0.1242], ["C", 0.0, 0.8333, 0.1242], ["C", 0.0, 0.3333, 0.1242], ["Si", 0.1667, 0.6667, 0.1655], ["Si", 0.3333, 0.0, 0.1655], ["Si", 0.1667, 0.1667, 0.1655], ["Si", 0.3333, 0.5, 0.1655], ["Si", 0.5, 0.8333, 0.1655], ["Si", 0.5, 0.3333, 0.1655], ["Si", 0.6667, 0.6667, 0.1655], ["Si", 0.8333, 0.0, 0.1655], ["Si", 0.6667, 0.1667, 0.1655], ["Si", 0.8333, 0.5, 0.1655], ["Si", 0.0, 0.8333, 0.1655], ["Si", 0.0, 0.3333, 0.1655], ["C", 1.0, 0.5, 0.1792], ["C", 0.1667, 0.8333, 0.1792], ["C", 0.0, 0.0, 0.1792], ["C", 0.1667, 0.3333, 0.1792], ["C", 0.3333, 0.6667, 0.1792], ["C", 0.3333, 0.1667, 0.1792], ["C", 0.5, 0.5, 0.1792], ["C", 0.6667, 0.8333, 0.1792], ["C", 0.5, 1.0, 0.1792], ["C", 0.6667, 0.3333, 0.1792], ["C", 0.8333, 0.6667, 0.1792], ["C", 0.8333, 0.1667, 0.1792], ["Si", 1.0, 0.5, 0.2207], ["Si", 0.1667, 0.8333, 0.2207], ["Si", 0.0, 0.0, 0.2207], ["Si", 0.1667, 0.3333, 0.2207], ["Si", 0.3333, 0.6667, 0.2207], ["Si", 0.3333, 0.1667, 0.2207], ["Si", 0.5, 0.5, 0.2207], ["Si", 0.6667, 0.8333, 0.2207], ["Si", 0.5, 1.0, 0.2207], ["Si", 0.6667, 0.3333, 0.2207], ["Si", 0.8333, 0.6667, 0.2207], ["Si", 0.8333, 0.1667, 0.2207], ["C", 0.1667, 0.6667, 0.2345], ["C", 0.3333, 0.0, 0.2345], ["C", 0.1667, 0.1667, 0.2345], ["C", 0.3333, 0.5, 0.2345], ["C", 0.5, 0.8333, 0.2345], ["C", 0.5, 0.3333, 0.2345], ["C", 0.6667, 0.6667, 0.2345], ["C", 0.8333, 0.0, 0.2345], ["C", 0.6667, 0.1667, 0.2345], ["C", 0.8333, 0.5, 0.2345], ["C", 0.0, 0.8333, 0.2345], ["C", 0.0, 0.3333, 0.2345], ["H", 0.1667, 0.6667, 0.258], ["H", 0.3333, 0.0, 0.258], ["H", 0.1667, 0.1667, 0.258], ["H", 0.3333, 0.5, 0.258], ["H", 0.5, 0.8333, 0.258], ["H", 0.5, 0.3333, 0.258], ["H", 0.6667, 0.6667, 0.258], ["H", 0.8333, 0.0, 0.258], ["H", 0.6667, 0.1667, 0.258], ["H", 0.8333, 0.5, 0.258], ["H", 0.0, 0.8333, 0.258], ["H", 0.0, 0.3333, 0.258], ["Hf", 0.5258, 0.75, 0.7787], ["O", 0.837, 0.6872, 0.6363], ["O", 0.6592, 0.5195, 0.8465], ["O", 0.1527, 0.8193, 0.6365], ["O", 0.8172, 0.0758, 0.9171], ["Hf", 0.6789, 0.1829, 0.6694], ["Sn", 0.759, 0.8688, 0.9221], ["O", 0.8405, 0.6587, 0.9641], ["O", 0.08, 0.3565, 0.9014], ["O", 0.8296, 0.3233, 0.9185], ["O", 0.8667, 0.8037, 0.8544], ["O", 0.9837, 0.4892, 0.7495], ["Sn", 0.9761, 0.27, 0.9375], ["O", 0.5217, 0.9239, 0.9142], ["O", 0.3652, 0.6229, 0.7405], ["O", 0.8589, 0.355, 0.8075], ["Sn", 0.0206, 0.8621, 0.6666], ["O", 0.9891, 0.1595, 0.6919], ["O", 0.9932, 0.6325, 0.8514], ["O", 0.2623, 0.6214, 0.7947], ["O", 0.8539, 0.3268, 0.6866], ["O", 0.3212, 0.3373, 0.6886], ["O", 0.6485, 0.3189, 0.6371], ["O", 0.9857, 0.4798, 0.9642], ["O", 0.0048, 0.0413, 0.7411], ["Sn", 0.6809, 0.6775, 0.6635], ["O", 0.2758, 0.274, 0.7457], ["O", 0.4563, 0.2089, 0.8536], ["O", 0.1453, 0.3193, 0.9634], ["O", 0.6639, 0.9994, 0.6887], ["O", 0.1983, 0.8086, 0.7467], ["Hf", 0.2881, 0.4846, 0.8827], ["Sn", 0.9969, 0.8849, 0.8175], ["Sn", 0.0183, 0.3267, 0.6661], ["O", 0.5212, 0.689, 0.6857], ["Hf", 0.8177, 0.5043, 0.8212], ["O", 0.5577, 0.5001, 0.7418], ["Sn", 0.9053, 0.302, 0.7706], ["O", 0.6833, 0.4557, 0.7855], ["O", 0.6524, 0.8035, 0.814], ["Hf", 0.2626, 0.4531, 0.8159], ["O", 0.5262, 0.0066, 0.6367], ["Hf", 0.4303, 0.5187, 0.7131], ["O", 0.5209, 0.5042, 0.6354], ["O", 0.3215, 0.1566, 0.9644], ["Hf", 0.4509, 0.324, 0.9338], ["O", 0.673, 0.8317, 0.9619], ["O", 0.8005, 0.1356, 0.7462], ["Hf", 0.1586, 0.1584, 0.7091], ["Hf", 0.4745, 0.3168, 0.6649], ["Hf", 0.6377, 0.1157, 0.9319], ["O", 0.4983, 0.0139, 0.9654], ["Sn", 0.7978, 0.6088, 0.7502], ["O", 0.2565, 0.6375, 0.9006], ["Sn", 0.3411, 0.9751, 0.7698], ["O", 0.2051, 0.299, 0.8546], ["O", 0.676, 0.8205, 0.7466], ["O", 0.607, 0.5035, 0.6879], ["O", 0.4204, 0.5846, 0.8487], ["Hf", 0.0169, 0.7821, 0.8809], ["O", 0.3377, 0.1778, 0.6351], ["Sn", 0.1562, 0.662, 0.669], ["O", 0.3344, 0.6866, 0.6365], ["Sn", 0.1238, 0.1486, 0.7779], ["O", 0.6559, 0.3293, 0.9644], ["Sn", 0.607, 0.3636, 0.8775], ["O", 0.8382, 0.187, 0.6367], ["O", 0.3297, 0.6817, 0.9625], ["O", 0.2351, 0.1554, 0.9119], ["O", 0.9736, 0.6066, 0.9073], ["O", 0.9145, 0.6948, 0.7982], ["Sn", 0.4677, 0.3601, 0.7756], ["O", 0.5253, 0.1996, 0.6886], ["O", 0.5281, 0.2028, 0.9126], ["O", 0.1747, 0.8416, 0.9639], ["O", 0.8103, 0.169, 0.9669], ["O", 0.0011, 0.0058, 0.9645], ["O", 0.7842, 0.368, 0.8614], ["O", 0.4704, 0.1795, 0.7646], ["O", 0.6477, 0.8191, 0.6363], ["O", 0.4687, 0.8992, 0.7787], ["Sn", 0.1915, 0.6268, 0.7549], ["O", 0.1552, 0.3229, 0.6364], ["Sn", 0.831, 0.4973, 0.9398], ["O", 0.3303, 0.8212, 0.6872], ["O", 0.1702, 0.4998, 0.6883], ["Sn", 0.2661, 0.1647, 0.8671], ["O", 0.2092, 0.8838, 0.9083], ["O", 0.4837, 0.4743, 0.9636], ["O", 0.4529, 0.5363, 0.792], ["O", 0.1398, 0.4828, 0.8506], ["O", 0.0057, 0.9922, 0.6365], ["Hf", 0.8041, 0.9859, 0.7209], ["Sn", 0.3213, 0.7959, 0.9285], ["O", 0.0007, 0.687, 0.6855], ["O", 0.0228, 0.5008, 0.6371], ["O", 0.6279, 0.7361, 0.8928], ["Sn", 0.6412, 0.701, 0.85], ["O", 0.9638, 0.0405, 0.8061], ["O", 0.6666, 0.4808, 0.9153], ["O", 0.0945, 0.324, 0.7836], ["O", 0.1436, 0.9587, 0.8533], ["O", 0.4181, 0.4005, 0.8959], ["O", 0.9462, 0.8678, 0.914], ["Hf", 0.9862, 0.4637, 0.8781], ["O", 0.1782, 0.0113, 0.6903], ["Sn", 0.4944, 0.8406, 0.6654], ["Sn", 0.1409, 0.9827, 0.9384], ["O", 0.8375, 0.8407, 0.688], ["O", 0.1746, 0.986, 0.7891], ["O", 0.2983, 0.2742, 0.8044]]}, "structure_after_r2scan": {"lattice_angstrom": [[9.228, 5.328, 0.0], [-9.228, 5.328, 0.0], [0.0, 0.0, 45.631]], "sites_fractional": [["Si", 0.0076, 0.5009, 0.6015], ["Si", 0.1683, 0.8326, 0.6005], ["Si", 0.0044, 0.9999, 0.6016], ["Si", 0.168, 0.3314, 0.601], ["Si", 0.3362, 0.6701, 0.6005], ["Si", 0.3349, 0.1685, 0.6004], ["Si", 0.5044, 0.5015, 0.5998], ["Si", 0.668, 0.8346, 0.5999], ["Si", 0.5064, 0.0039, 0.6007], ["Si", 0.6674, 0.3335, 0.6011], ["Si", 0.8374, 0.6707, 0.6004], ["Si", 0.8383, 0.1709, 0.6009], ["C", 0.1692, 0.6673, 0.5866], ["C", 0.3364, 0.0003, 0.5877], ["C", 0.1679, 0.1662, 0.5866], ["C", 0.3357, 0.5014, 0.5877], ["C", 0.5026, 0.8356, 0.5866], ["C", 0.5028, 0.3345, 0.5862], ["C", 0.6701, 0.669, 0.5864], ["C", 0.8362, 0.0016, 0.5879], ["C", 0.6705, 0.1694, 0.5868], ["C", 0.8372, 0.5013, 0.5887], ["C", 0.003, 0.834, 0.5864], ["C", 0.0032, 0.3346, 0.5866], ["Si", 0.167, 0.6666, 0.5455], ["Si", 0.334, 0.0001, 0.5459], ["Si", 0.1667, 0.1665, 0.5456], ["Si", 0.3335, 0.5001, 0.5459], ["Si", 0.5004, 0.8339, 0.5454], ["Si", 0.5006, 0.3335, 0.5454], ["Si", 0.6675, 0.6673, 0.5453], ["Si", 0.8342, 0.0007, 0.546], ["Si", 0.6674, 0.1673, 0.5456], ["Si", 0.8343, 0.5002, 0.5462], ["Si", 0.0007, 0.8337, 0.5455], ["Si", 0.0007, 0.3337, 0.5456], ["C", 0.1667, 0.5, 0.5317], ["C", 0.3333, 0.8333, 0.5317], ["C", 0.1667, 1.0, 0.5317], ["C", 0.3333, 0.3333, 0.5317], ["C", 0.5, 0.6667, 0.5317], ["C", 0.5, 0.1667, 0.5317], ["C", 0.6667, 0.5, 0.5317], ["C", 0.8333, 0.8333, 0.5317], ["C", 0.6667, 1.0, 0.5317], ["C", 0.8333, 0.3333, 0.5317], ["C", 0.0, 0.6667, 0.5317], ["C", 0.0, 0.1667, 0.5317], ["Si", 0.1667, 0.5, 0.4902], ["Si", 0.3333, 0.8333, 0.4902], ["Si", 0.1667, 1.0, 0.4902], ["Si", 0.3333, 0.3333, 0.4902], ["Si", 0.5, 0.6667, 0.4902], ["Si", 0.5, 0.1667, 0.4902], ["Si", 0.6667, 0.5, 0.4902], ["Si", 0.8333, 0.8333, 0.4902], ["Si", 0.6667, 1.0, 0.4902], ["Si", 0.8333, 0.3333, 0.4902], ["Si", 0.0, 0.6667, 0.4902], ["Si", 0.0, 0.1667, 0.4902], ["C", 0.1667, 0.6667, 0.4764], ["C", 0.3333, 0.0, 0.4764], ["C", 0.1667, 0.1667, 0.4764], ["C", 0.3333, 0.5, 0.4764], ["C", 0.5, 0.8333, 0.4764], ["C", 0.5, 0.3333, 0.4764], ["C", 0.6667, 0.6667, 0.4764], ["C", 0.8333, 0.0, 0.4764], ["C", 0.6667, 0.1667, 0.4764], ["C", 0.8333, 0.5, 0.4764], ["C", 0.0, 0.8333, 0.4764], ["C", 0.0, 0.3333, 0.4764], ["Si", 0.1667, 0.6667, 0.435], ["Si", 0.3333, 0.0, 0.435], ["Si", 0.1667, 0.1667, 0.435], ["Si", 0.3333, 0.5, 0.435], ["Si", 0.5, 0.8333, 0.435], ["Si", 0.5, 0.3333, 0.435], ["Si", 0.6667, 0.6667, 0.435], ["Si", 0.8333, 0.0, 0.435], ["Si", 0.6667, 0.1667, 0.435], ["Si", 0.8333, 0.5, 0.435], ["Si", 0.0, 0.8333, 0.435], ["Si", 0.0, 0.3333, 0.435], ["C", 1.0, 0.5, 0.4214], ["C", 0.1667, 0.8333, 0.4214], ["C", 0.0, 0.0, 0.4214], ["C", 0.1667, 0.3333, 0.4214], ["C", 0.3333, 0.6667, 0.4214], ["C", 0.3333, 0.1667, 0.4214], ["C", 0.5, 0.5, 0.4214], ["C", 0.6667, 0.8333, 0.4214], ["C", 0.5, 1.0, 0.4214], ["C", 0.6667, 0.3333, 0.4214], ["C", 0.8333, 0.6667, 0.4214], ["C", 0.8333, 0.1667, 0.4214], ["Si", 1.0, 0.5, 0.3798], ["Si", 0.1667, 0.8333, 0.3798], ["Si", 0.0, 0.0, 0.3798], ["Si", 0.1667, 0.3333, 0.3798], ["Si", 0.3333, 0.6667, 0.3798], ["Si", 0.3333, 0.1667, 0.3798], ["Si", 0.5, 0.5, 0.3798], ["Si", 0.6667, 0.8333, 0.3798], ["Si", 0.5, 1.0, 0.3798], ["Si", 0.6667, 0.3333, 0.3798], ["Si", 0.8333, 0.6667, 0.3798], ["Si", 0.8333, 0.1667, 0.3798], ["C", 0.1667, 0.6667, 0.366], ["C", 0.3333, 0.0, 0.366], ["C", 0.1667, 0.1667, 0.366], ["C", 0.3333, 0.5, 0.366], ["C", 0.5, 0.8333, 0.366], ["C", 0.5, 0.3333, 0.366], ["C", 0.6667, 0.6667, 0.366], ["C", 0.8333, 0.0, 0.366], ["C", 0.6667, 0.1667, 0.366], ["C", 0.8333, 0.5, 0.366], ["C", 0.0, 0.8333, 0.366], ["C", 0.0, 0.3333, 0.366], ["H", 0.1667, 0.6667, 0.3426], ["H", 0.3333, 0.0, 0.3426], ["H", 0.1667, 0.1667, 0.3426], ["H", 0.3333, 0.5, 0.3426], ["H", 0.5, 0.8333, 0.3426], ["H", 0.5, 0.3333, 0.3426], ["H", 0.6667, 0.6667, 0.3426], ["H", 0.8333, 0.0, 0.3426], ["H", 0.6667, 0.1667, 0.3426], ["H", 0.8333, 0.5, 0.3426], ["H", 0.0, 0.8333, 0.3426], ["H", 0.0, 0.3333, 0.3426], ["Si", 0.9966, 0.4954, 1.0], ["Si", 0.1652, 0.8317, 0.0004], ["Si", 0.9977, 0.9999, 0.0005], ["Si", 0.1612, 0.3299, 0.9992], ["Si", 0.3316, 0.6686, 0.9981], ["Si", 0.3295, 0.163, 0.0009], ["Si", 0.4952, 0.496, 0.999], ["Si", 0.6662, 0.8314, 0.998], ["Si", 0.4972, 0.9998, 0.0008], ["Si", 0.6615, 0.3302, 0.0007], ["Si", 0.8319, 0.6641, 0.9994], ["Si", 0.8265, 0.1649, 0.0023], ["C", 0.1636, 0.6642, 0.013], ["C", 0.3302, 0.9976, 0.0144], ["C", 0.1648, 0.1661, 0.0139], ["C", 0.3297, 0.4996, 0.0121], ["C", 0.4999, 0.8326, 0.0127], ["C", 0.4961, 0.3307, 0.0139], ["C", 0.6642, 0.6643, 0.0124], ["C", 0.8304, 0.9982, 0.0134], ["C", 0.6619, 0.1656, 0.015], ["C", 0.8307, 0.4973, 0.0136], ["C", 0.9979, 0.8322, 0.0134], ["C", 0.9972, 0.3309, 0.0141], ["Si", 0.1661, 0.6661, 0.0548], ["Si", 0.3327, 0.9995, 0.0554], ["Si", 0.1664, 0.1668, 0.0552], ["Si", 0.3326, 0.5, 0.0543], ["Si", 0.5002, 0.8328, 0.0545], ["Si", 0.4992, 0.3328, 0.0552], ["Si", 0.6659, 0.6662, 0.0544], ["Si", 0.8325, 0.9991, 0.055], ["Si", 0.6654, 0.1664, 0.0558], ["Si", 0.8328, 0.4994, 0.055], ["Si", 0.9997, 0.833, 0.055], ["Si", 0.9999, 0.3331, 0.0553], ["C", 0.1667, 0.5, 0.0689], ["C", 0.3333, 0.8333, 0.0689], ["C", 0.1667, 1.0, 0.0689], ["C", 0.3333, 0.3333, 0.0689], ["C", 0.5, 0.6667, 0.0689], ["C", 0.5, 0.1667, 0.0689], ["C", 0.6667, 0.5, 0.0689], ["C", 0.8333, 0.8333, 0.0689], ["C", 0.6667, 1.0, 0.0689], ["C", 0.8333, 0.3333, 0.0689], ["C", 0.0, 0.6667, 0.0689], ["C", 0.0, 0.1667, 0.0689], ["Si", 0.1667, 0.5, 0.1104], ["Si", 0.3333, 0.8333, 0.1104], ["Si", 0.1667, 1.0, 0.1104], ["Si", 0.3333, 0.3333, 0.1104], ["Si", 0.5, 0.6667, 0.1104], ["Si", 0.5, 0.1667, 0.1104], ["Si", 0.6667, 0.5, 0.1104], ["Si", 0.8333, 0.8333, 0.1104], ["Si", 0.6667, 1.0, 0.1104], ["Si", 0.8333, 0.3333, 0.1104], ["Si", 0.0, 0.6667, 0.1104], ["Si", 0.0, 0.1667, 0.1104], ["C", 0.1667, 0.6667, 0.1242], ["C", 0.3333, 0.0, 0.1242], ["C", 0.1667, 0.1667, 0.1242], ["C", 0.3333, 0.5, 0.1242], ["C", 0.5, 0.8333, 0.1242], ["C", 0.5, 0.3333, 0.1242], ["C", 0.6667, 0.6667, 0.1242], ["C", 0.8333, 0.0, 0.1242], ["C", 0.6667, 0.1667, 0.1242], ["C", 0.8333, 0.5, 0.1242], ["C", 0.0, 0.8333, 0.1242], ["C", 0.0, 0.3333, 0.1242], ["Si", 0.1667, 0.6667, 0.1655], ["Si", 0.3333, 0.0, 0.1655], ["Si", 0.1667, 0.1667, 0.1655], ["Si", 0.3333, 0.5, 0.1655], ["Si", 0.5, 0.8333, 0.1655], ["Si", 0.5, 0.3333, 0.1655], ["Si", 0.6667, 0.6667, 0.1655], ["Si", 0.8333, 0.0, 0.1655], ["Si", 0.6667, 0.1667, 0.1655], ["Si", 0.8333, 0.5, 0.1655], ["Si", 0.0, 0.8333, 0.1655], ["Si", 0.0, 0.3333, 0.1655], ["C", 1.0, 0.5, 0.1792], ["C", 0.1667, 0.8333, 0.1792], ["C", 0.0, 0.0, 0.1792], ["C", 0.1667, 0.3333, 0.1792], ["C", 0.3333, 0.6667, 0.1792], ["C", 0.3333, 0.1667, 0.1792], ["C", 0.5, 0.5, 0.1792], ["C", 0.6667, 0.8333, 0.1792], ["C", 0.5, 1.0, 0.1792], ["C", 0.6667, 0.3333, 0.1792], ["C", 0.8333, 0.6667, 0.1792], ["C", 0.8333, 0.1667, 0.1792], ["Si", 1.0, 0.5, 0.2207], ["Si", 0.1667, 0.8333, 0.2207], ["Si", 0.0, 0.0, 0.2207], ["Si", 0.1667, 0.3333, 0.2207], ["Si", 0.3333, 0.6667, 0.2207], ["Si", 0.3333, 0.1667, 0.2207], ["Si", 0.5, 0.5, 0.2207], ["Si", 0.6667, 0.8333, 0.2207], ["Si", 0.5, 1.0, 0.2207], ["Si", 0.6667, 0.3333, 0.2207], ["Si", 0.8333, 0.6667, 0.2207], ["Si", 0.8333, 0.1667, 0.2207], ["C", 0.1667, 0.6667, 0.2345], ["C", 0.3333, 0.0, 0.2345], ["C", 0.1667, 0.1667, 0.2345], ["C", 0.3333, 0.5, 0.2345], ["C", 0.5, 0.8333, 0.2345], ["C", 0.5, 0.3333, 0.2345], ["C", 0.6667, 0.6667, 0.2345], ["C", 0.8333, 0.0, 0.2345], ["C", 0.6667, 0.1667, 0.2345], ["C", 0.8333, 0.5, 0.2345], ["C", 0.0, 0.8333, 0.2345], ["C", 0.0, 0.3333, 0.2345], ["H", 0.1667, 0.6667, 0.258], ["H", 0.3333, 0.0, 0.258], ["H", 0.1667, 0.1667, 0.258], ["H", 0.3333, 0.5, 0.258], ["H", 0.5, 0.8333, 0.258], ["H", 0.5, 0.3333, 0.258], ["H", 0.6667, 0.6667, 0.258], ["H", 0.8333, 0.0, 0.258], ["H", 0.6667, 0.1667, 0.258], ["H", 0.8333, 0.5, 0.258], ["H", 0.0, 0.8333, 0.258], ["H", 0.0, 0.3333, 0.258], ["Hf", 0.5068, 0.7474, 0.7815], ["O", 0.8395, 0.6863, 0.6368], ["O", 0.6601, 0.5173, 0.8476], ["O", 0.1566, 0.8179, 0.6364], ["O", 0.8197, 0.0781, 0.9172], ["Hf", 0.6899, 0.1902, 0.6689], ["Sn", 0.7596, 0.8712, 0.9229], ["O", 0.8405, 0.6595, 0.9637], ["O", 0.0791, 0.3603, 0.9012], ["O", 0.8287, 0.3255, 0.9175], ["O", 0.8656, 0.8043, 0.8543], ["O", 0.0023, 0.4926, 0.7447], ["Sn", 0.9767, 0.276, 0.938], ["O", 0.5217, 0.923, 0.9145], ["O", 0.381, 0.6404, 0.7404], ["O", 0.8512, 0.3699, 0.8017], ["Sn", 0.0225, 0.8547, 0.6653], ["O", 0.994, 0.1534, 0.6922], ["O", 0.9937, 0.6426, 0.849], ["O", 0.2735, 0.6337, 0.7937], ["O", 0.8683, 0.327, 0.6871], ["O", 0.322, 0.3295, 0.6888], ["O", 0.655, 0.3227, 0.6373], ["O", 0.9848, 0.4774, 0.9636], ["O", 0.0091, 0.0337, 0.7408], ["Sn", 0.6815, 0.6789, 0.6624], ["O", 0.2746, 0.2669, 0.7462], ["O", 0.455, 0.2122, 0.8535], ["O", 0.1451, 0.3183, 0.9631], ["O", 0.6721, 0.0033, 0.6885], ["O", 0.2187, 0.8263, 0.748], ["Hf", 0.2901, 0.492, 0.8833], ["Sn", 0.0002, 0.8958, 0.8196], ["Sn", 0.0284, 0.3264, 0.6654], ["O", 0.5285, 0.7007, 0.6858], ["Hf", 0.8192, 0.512, 0.8215], ["O", 0.5521, 0.5108, 0.7417], ["Sn", 0.9094, 0.3105, 0.767], ["O", 0.6724, 0.4783, 0.7871], ["O", 0.6523, 0.7854, 0.8125], ["Hf", 0.2562, 0.4496, 0.8166], ["O", 0.5318, 0.0128, 0.6368], ["Hf", 0.4207, 0.5235, 0.7094], ["O", 0.5235, 0.5055, 0.6356], ["O", 0.3229, 0.1558, 0.9644], ["Hf", 0.4509, 0.3251, 0.9343], ["O", 0.671, 0.8314, 0.9621], ["O", 0.8089, 0.1336, 0.745], ["Hf", 0.1657, 0.15, 0.7087], ["Hf", 0.4809, 0.3175, 0.6642], ["Hf", 0.6386, 0.115, 0.9322], ["O", 0.4971, 0.0116, 0.9653], ["Sn", 0.7438, 0.6568, 0.7619], ["O", 0.2526, 0.6405, 0.9011], ["Sn", 0.349, 0.9847, 0.7739], ["O", 0.2035, 0.3041, 0.8547], ["O", 0.6979, 0.8108, 0.7504], ["O", 0.5989, 0.508, 0.6883], ["O", 0.4198, 0.5862, 0.8483], ["Hf", 0.021, 0.7876, 0.8818], ["O", 0.3419, 0.1781, 0.6354], ["Sn", 0.1657, 0.6618, 0.6678], ["O", 0.3392, 0.6894, 0.6365], ["Sn", 0.1173, 0.1476, 0.7778], ["O", 0.6552, 0.328, 0.9639], ["Sn", 0.6124, 0.356, 0.8779], ["O", 0.8439, 0.1879, 0.6367], ["O", 0.3292, 0.6786, 0.9626], ["O", 0.2339, 0.1559, 0.9127], ["O", 0.9679, 0.6066, 0.9061], ["O", 0.8976, 0.7115, 0.795], ["Sn", 0.4562, 0.3584, 0.775], ["O", 0.5367, 0.206, 0.6888], ["O", 0.5275, 0.2006, 0.9121], ["O", 0.1746, 0.8401, 0.9638], ["O", 0.8101, 0.1712, 0.9666], ["O", 0.9991, 0.0034, 0.9644], ["O", 0.7902, 0.3704, 0.8589], ["O", 0.4801, 0.1884, 0.7676], ["O", 0.6517, 0.8218, 0.6363], ["O", 0.4832, 0.9178, 0.7839], ["Sn", 0.2007, 0.6376, 0.7529], ["O", 0.1626, 0.3223, 0.6363], ["Sn", 0.8293, 0.4976, 0.9401], ["O", 0.3361, 0.8184, 0.6878], ["O", 0.1911, 0.5, 0.6881], ["Sn", 0.2694, 0.1751, 0.8687], ["O", 0.2083, 0.8837, 0.9086], ["O", 0.4846, 0.4744, 0.9636], ["O", 0.4432, 0.5323, 0.7916], ["O", 0.1406, 0.4904, 0.85], ["O", 0.006, 0.9898, 0.6369], ["Hf", 0.8182, 0.9921, 0.7178], ["Sn", 0.3226, 0.7981, 0.9299], ["O", 0.0099, 0.6843, 0.6855], ["O", 0.031, 0.4996, 0.6375], ["O", 0.6286, 0.7398, 0.893], ["Sn", 0.6401, 0.6975, 0.851], ["O", 0.9575, 0.0411, 0.8058], ["O", 0.6659, 0.479, 0.9146], ["O", 0.0902, 0.3254, 0.7835], ["O", 0.1431, 0.9695, 0.8546], ["O", 0.4118, 0.4017, 0.8967], ["O", 0.9458, 0.8698, 0.9136], ["Hf", 0.9881, 0.4657, 0.8781], ["O", 0.1809, 0.0035, 0.6894], ["Sn", 0.4999, 0.8481, 0.6642], ["Sn", 0.1416, 0.9837, 0.9393], ["O", 0.8398, 0.8368, 0.6885], ["O", 0.1753, 0.9874, 0.7912], ["O", 0.2906, 0.2723, 0.8047]]}, "definitions": "The barrier for holes is the channel's valence edge less the insulator's, and that for electrons is the insulator's conduction edge less the channel's. By our own rule, the glass's valence edge passes over one filled level for every 20 anions, which in oxides usually puts it 0.2 to 0.7 eV under the highest, and with nitrogen can put it further. Its conduction edge passes over up to as many empty levels that are spread over fewer than ten atoms.", "run_times": ["r²SCAN and HSE06 on the channel's crystal (8 atoms): 8 s on 16 vCPUs (Intel Xeon).", "melt, quench and vibrations of the glass with PET-MAD, 6 runs (105 atoms): 1,326 to 1,436 s each on 4 vCPUs (Intel Xeon).", "r²SCAN relaxation of the glass in the DFT code, 6 runs (105 atoms): 171 to 917 s each on 16 vCPUs (AMD EPYC, Intel Xeon).", "levels of the glass in the DFT code, once with HSE06 and twice with dielectric-dependent PBE0, 6 runs (105 atoms): 366 to 795 s each on 16 vCPUs (AMD EPYC, Intel Xeon).", "melt and quench of the insulator on the channel with PET-MAD, 10 runs (279 atoms): 666 to 2,263 s each on 16 vCPUs (AMD EPYC, Intel Xeon).", "r²SCAN relaxation of the stack in the DFT code, 10 runs (375 atoms): 201 to 665 s each on 16 vCPUs (AMD EPYC, Intel Xeon)."]}